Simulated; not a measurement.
{"formula": "BaAg2F6", "space_group": "C2/c", "property": "band gap", "method": {"name": "HSE06, without phonons or spin–orbit coupling", "program": "dft", "known_error": "We have no test on such magnets, and in our tests on 44 magnetic insulators of 3d metals HSE06 missed the measured gap by 0.7 eV on average."}, "notes": ["HSE06's band edges were sought on its k-mesh, at points where the ground state's bands lie at or near their edges, and where its own levels pointed to a narrower gap. So a place that symmetry doesn't fix is usually taken from those bands, and is only rough.", "Coordinates of k are in the reciprocal axes of the conventional cell.", "The remaining notes are on the crystal's structure and ground state.", "r²SCAN can choose the wrong magnetic order, or give one to a crystal that really has none."], "structure": {"cell": {"a": 13.022, "b": 8.382, "c": 6.137, "beta": 98.61}, "sites": [["Ag", "8f", 0.2295, 0.1507, 0.2666], ["Ba", "4e", 0, 0.7999, 0.25], ["F", "8f", 0.0983, 0.0521, 0.0907], ["F", "8f", 0.148, 0.2557, 0.5079], ["F", "8f", 0.1689, 0.3824, 0.9582]], "relaxed_in": "r²SCAN", "starting_structure": "a calculated one from the Alexandria database"}, "values": {"band_gap_eV": 3.06, "gap_type": "indirect", "valence_top_at": "Γ", "conduction_bottom_at": "near k = (0.85, 0.02, −0.41)", "least_direct_gap_eV": 3.11, "least_direct_gap_at": "Γ", "sizes_of_the_largest_moments_within_atomic_spheres_μB": {"Ag": 0.59, "F": 0.13}}, "ground_state": {"method": "r²SCAN", "program": "dft", "energy_above_hull_meV_per_atom": 83, "band_gap_eV": 1.3, "magnetic_order": "antiferromagnetic"}, "run_times": {"this_property": ["HSE06 single point with band energies (18 atoms, 36 k-points, bands at 6 k-points, spin-polarised): 94 s on 16 vCPUs (AMD EPYC)."]}}